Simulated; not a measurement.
{"formula": "BaScSi", "space_group": "P4/nmm", "property": "magnetic ground state among collinear orders", "method": {"name": "r²SCAN", "program": "dft", "known_error": "On metals with no moment on V to Ni or in an f shell in our tests, it told rightly whether a magnet has a net moment or is an antiferromagnet in 4 of 7, gave moments to 7 of 18 that have no magnetic order, and made weak magnets' moments several times too large. Its competing phases and elements may have used any of our builds. Put on one zero, their energies agreed within 0.13 meV per atom in nine of ten, but about one magnetic run in fifty ended in another state."}, "notes": ["The moments are spins alone, and a site's is that within a sphere whose radius is about 0.4 of its atom's shortest bond.", "The polarisation is averaged over about 0.1 eV.", "r²SCAN can give a metal moments that are too large, or that the real one lacks, and can choose the wrong order."], "caution": "Some of these results are doubtful; see the notes after them.", "structure": {"origin_choice": 2, "cell": {"a": 4.817, "c": 7.583}, "sites": [["Ba", "2c", 0.25, 0.25, 0.3567], ["Sc", "2a", 0.75, 0.25, 0], ["Si", "2c", 0.25, 0.25, 0.8181]], "relaxed_in": "r²SCAN", "starting_structure": "a calculated one from the Alexandria database"}, "values": {"magnetic_order": "ferromagnetic", "kind_of_order_is_decided_in_this_method": true, "net_moment_μB_per_formula_unit": 0.79, "magnetisation_T": 0.1, "site_moments_μB": {"Ba": 0.11, "Sc": 0.3, "Si": -0.05}, "spin_polarisation_at_fermi_level_percent": 13, "list_of_orders": [{"order": "parallel spins", "energy_meV_per_magnetic_atom": 0}, {"order": "spins opposed in none of the Sc–Sc pairs at 3.41 Å and all at 7.58 Å", "energy_meV_per_magnetic_atom": 15.9}, {"order": "spins opposed in 1/4 of the Sc–Sc pairs at 3.41 Å and none at 7.58 Å (0.2 μB on Sc)", "energy_meV_per_magnetic_atom": 25}, {"order": "no moments", "energy_meV_per_magnetic_atom": 40}]}, "ground_state": {"method": "r²SCAN", "program": "dft", "energy_above_hull_meV_per_atom": 46}, "notes_on_the_results": {"notes": ["By their coarse meshes of k-points, the list's energies can be several meV off.", "This is the lowest state found from ten collinear starts. The list's distances and energies, per Sc, are from rougher runs with fewer k-points, on the structure relaxed from parallel spins. With the full k-points, and relaxed only where that promised a gain, the best other state lies 16.4 meV per Sc higher."]}}